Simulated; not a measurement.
{"formula": "PbYInBr6", "space_group": "P-31c", "property": "relaxed structure and formation energy", "method": {"name": "r²SCAN+rVV10", "program": "dft"}, "notes": ["A learned potential took the relaxation's first steps, and DFT finished it. No distortion of lower symmetry was looked for, except any that an order of spins or orbitals brings, so the crystal may be unstable against one.", "The values with spin–orbit coupling rest on a further run, with no atom moved. All the others leave it out. In our tests on four compounds of Pb, formation energies lay 0.12 eV per atom below measured enthalpies on average without the coupling, and 0.03 below with it.", "The hull is built from a list of measured and predicted phases of these elements, in the same method. Most of those were relaxed by a learned potential and then loosely by DFT, which in a few left the potential's cell as it was.", "In our tests the cohesive energies of 22 transition metals missed by 0.4 eV per atom on average, and a compound carries its elements' errors in proportion.", "Without spin–orbit coupling, which lowers free atoms of Tl, Pb, Bi and Po, the cohesive energy is too high.", "Through its 6 Br, Pb shares edges with 3 Y, and corners with 6 In. Through its 6 Br, Y shares edges with 3 Pb, and corners with 6 In. Through its 6 Br, In shares corners with 6 Pb and 6 Y.", "Our list of phases has no other structure of this formula, so none was compared.", "The gap of a halide in r²SCAN+rVV10 is typically 25 to 35% too narrow, by our tests.", "With spin–orbit coupling a gap in r²SCAN+rVV10 is usually too narrow, so it needn't be nearer the real one than the gap without."], "values": {"formation_energy_eV_per_atom": -1.435, "energy_above_hull_meV_per_atom": 36, "cohesive_energy_eV_per_atom": 3.54, "band_gap_eV": 3.31, "gap_is_direct": false, "least_direct_gap_eV": 3.32, "density_g_per_cm3": 4.49, "volume_Å3_per_atom": 36.56, "magnetic_order": "none", "formation_energy_with_spin_orbit_eV_per_atom": -1.399, "band_gap_with_spin_orbit_eV": 2.62, "least_direct_gap_with_spin_orbit_eV": 2.64, "dimensions_of_bonding": 3, "is_polar": false, "nearest_neighbours_Å": {"Y–Br": 2.8, "Pb–Br": 3.02, "In–Br": 3.24}, "neighbours": {"Pb": "6 Br at 3.02 Å [PbBr₆ octahedron, angles 79 to 95°]", "Y": "6 Br at 2.80 Å [YBr₆ octahedron, angles 87 to 95°]", "In": "6 Br at 3.24 Å [InBr₆ octahedron, angles 85 to 95°]", "Br": "1 Y at 2.80 Å, 1 Pb at 3.02 Å and 1 In at 3.24 Å"}, "lowest_mixture_of_other_formulas": [{"formula": "YIn2Br5", "space_group": "Pnma", "share_of_atoms": 0.444, "formation_energy_eV_per_atom": -1.453, "structure_is_from": "Alexandria"}, {"formula": "PbBr2", "space_group": "Pnma", "share_of_atoms": 0.333, "formation_energy_eV_per_atom": -1.055, "structure_is_from": "the Materials Project"}, {"formula": "YBr3", "space_group": "C2/m", "share_of_atoms": 0.222, "formation_energy_eV_per_atom": -2.13, "structure_is_from": "the Materials Project"}], "energy_above_that_mixture_meV_per_atom": 36}, "structure": {"cell": {"a": 7.541, "c": 13.361}, "sites": [["Pb", "2c", "1/3", "2/3", 0.25], ["Y", "2d", "2/3", "1/3", 0.25], ["In", "2b", 0, 0, 0], ["Br", "12i", 0.0221, 0.3759, 0.6277]], "relaxed_in": "r²SCAN+rVV10", "before_relaxation": {"source": "a calculated one from the Alexandria database", "space_group": "P-31c", "cell": {"a": 7.626, "c": 14.136}, "sites": [["Pb", "2c", "1/3", "2/3", 0.25], ["Y", "2d", "2/3", "1/3", 0.25], ["In", "2b", 0, 0, 0], ["Br", "12i", 0.0231, 0.375, 0.6338]]}}, "notes_on_the_results": {"notes": ["The formation energy is relative to fcc Pb, hcp Y (ferromagnetic in r²SCAN+rVV10, unlike the real metal; the moments lower that metal by about 40 meV per Y atom), fcc In and solid Br₂.", "No moments survive from a start with parallel spins.", "The band gap is indirect, from Γ to a point near k = (0.37, 0.27, 0.16). The least direct gap lies at Γ. Here k is in the reciprocal axes of the conventional cell."], "on_the_method": {"known_error": "On compounds with a large volume per atom in our tests, it missed measured formation enthalpies by 0.06 eV per atom and volumes by 1.7% on average. Its competing phases and elements may have used any of our builds. Put on one zero, their energies agreed within 0.13 meV per atom in nine of ten, but about one magnetic run in fifty ended in another state."}}, "run_times": {"relaxation_and_ground_state": ["The learned potential PET-MAD, first guess at the structure, which DFT may not use (18 atoms): 11 s on 4 vCPUs (AMD EPYC).", "r²SCAN+rVV10 single point, 2 runs (18 atoms): 9 s (12 k-points) and 19 s (18 k-points, spin-polarised) on 4 vCPUs (Intel Xeon).", "r²SCAN+rVV10 relaxation, 2 runs (18 atoms): 10 s (18 k-points, 6 steps) and 10 s (75 k-points, 2 steps) on 16 vCPUs (Intel Xeon).", "r²SCAN+rVV10 single point with band energies, 4 runs (18 atoms, 18 k-points): from 7 s (bands at 19 k-points) to 12 s (bands at 26 k-points) on 16 vCPUs, summing to 39 s.", "r²SCAN+rVV10+SOC single point with band energies, 2 runs (18 atoms, 12 k-points): 16 s (with a search for the band edges over many further k-points) and 24 s (bands at 8 k-points) on 16 vCPUs.", "Together these used 29 vCPU-minutes."]}}